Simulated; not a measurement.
{"formula": "SrY12Ni6", "space_group": "Im-3", "property": "electric field gradients and quadrupole couplings", "method": {"name": "r²SCAN", "program": "our DFT code", "known_error": "In our tests on 74 crystals, 83 quadrupole couplings of various elements lay typically 10% from the measured ones, and within 25% four times in five, though small ones can be far off."}, "notes": ["The gradients are for atoms at rest. Vzz is the tensor's principal value of largest size. A coupling is the size of eQVzz/h, for the isotope's tabulated quadrupole moment Q (Stone, IAEA, INDC(NDS)-0833, 2021).", "The gradient at Ni is less sure than the known error says. In our repeats of gradients over 0.3 × 10²¹ V/m² that passed our other checks, our DFT code's and VASP's sizes differed by over a quarter at 17 of 48 sites of Ni and 12 of 44 of Ir, against 4% of all others."], "caution": "Some of these results are doubtful; see the notes after them.", "structure": {"cell": {"a": 9.988}, "sites": [["Y", "24g", 0, 0.1874, 0.3182], ["Sr", "2a", 0, 0, 0], ["Ni", "12e", 0.1207, 0, 0.5]], "relaxed_in": "r²SCAN", "starting_structure": "a guess, made by putting other elements into a known structure and scaling its cell"}, "values": {"sites": {"Y": {"Vzz_1e21_V_per_m2": -5.5, "asymmetry": 0.5}, "Sr": {"Vzz_1e21_V_per_m2": 0.0}, "Ni": {"Vzz_1e21_V_per_m2": 7.45, "asymmetry": 0.39, "Vzz_axis": "along ⟨100⟩", "isotope": "61Ni", "quadrupole_coupling_size_MHz": 29.2, "highest_NQR_line_MHz": 14.9}}}, "ground_state": {"method": "r²SCAN", "program": "our DFT code", "energy_above_hull_meV_per_atom": 76, "magnetic_order": "none"}, "notes_on_the_results": {"notes": ["By Löwdin's projections, Ni's d orbitals hold 8.90 electrons, and dxy + dx²−y² − (dxz + dyz)/2 − dz² is +0.04, with z along the axis of Vzz. These counts move charge from anions to cations, so they compare only between sites with like neighbours, and to about 0.03 electron. A positive imbalance makes Vzz more positive, but uneven p orbitals, which aren't counted, often outweigh it.", "At Y, a coarser mesh of k-points may change the gradient by up to a quarter, or by 0.04 × 10²¹ V/m² where it is small."]}, "run_times": {"this_property": ["Our DFT code, r²SCAN single point with electric field gradients, 2 runs (19 atoms): 14 s (6×6×6 k-mesh) and 22 s (8×8×8 k-mesh) on 16 vCPUs (Intel Xeon).", "Our DFT code, r²SCAN single point (19 atoms, 6×6×6 k-mesh): 21 s on 16 vCPUs (Intel Xeon).", "Together these used 15 vCPU-minutes."]}}